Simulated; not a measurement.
{"fragment": "Al(CH3)2Cl2", "formula": "AlC2H6Cl2", "face": "CoAl(110)", "about": "Part of a network of reactions for the thermal atomic layer deposition of CoAl on itself. The slab was cut from the crystal at rev-vdW-DF2's lattice (a = 2.839 Å), and is 6.2 Å thick, with its lowest 50% of atoms held and Al and Co outermost. It's the face that NiAl and RhAl have lowest in rev-vdW-DF2, and its surface energy is 5% above that of CoAl's own lowest, (210), at the middle of the film's range of chemical potentials. In rev-vdW-DF2's tests of this slab with Cl, CO and an adatom, a finer k-mesh than the energies' moved an energy of adsorption by up to 0.02 eV (0.8%), a wider cell (where the site was the same) by 0.006 eV (0.3%), and more held layers by 0.04 eV (1.9%), where the percentages are of those energies' mean size. The clean slab has no moment in rev-vdW-DF2, but r²SCAN+rVV10 has a magnetic state that is 41 meV an atom lower, which isn't used.", "method": "Plane-wave PAW DFT. rev-vdW-DF2 made the structures and vibrations, from starts that learned potentials proposed, and r²SCAN+rVV10, optB88-vdW and RPBE are single points on those structures. optB88-vdW is close kin to rev-vdW-DF2, so their agreement shows little, and RPBE has no dispersion, so it binds large fragments too weakly. A star marks what is adsorbed. Each fragment is alone in its cell on a clean face, where a film that grows is crowded and rough. Energies are electronic, with no zero-point energy unless they say so. The slab is Al32Co32, with its lowest 32 atoms held, in a cell of 0.91 nm² by 25 Å, with a dipole correction. Its k-mesh is 2×2 shifted for structures and 3×3 shifted for energies, which are extrapolated from a Gaussian smearing of 0.2 eV. Each energy had a search for lower electronic states. rev-vdW-DF2's also tested for a magnet, and the other methods have spin only where it found one. Free molecules and solids were relaxed in rev-vdW-DF2 too, in cells and meshes of their own, and each method has one cutoff for them and the slab. Atoms count as bonded within 1.22 times the sum of their covalent radii plus 0.1 Å, and hollows of different stacking aren't told apart. Wavenumbers are with the slab held still, so by the reduced mass the stretch of a bond to one of its atoms is too low, by up to about half where that atom is much the lighter.", "search": "The learned potential PET-MAD relaxed 112 starts, which were made by docking it at random sites. It then tried 96 changes to the lowest. Another learned potential relaxed 144 more starts. DFT relaxed 8 of the proposed structures.", "known_errors": ["Against 9 binding energies of H, O and small molecules on Ru, Rh and Ir, derived from measurements, the mean absolute error was 0.33 eV (29% of the mean size) in rev-vdW-DF2, 0.49 (43%) in r²SCAN+rVV10, 0.33 (29%) in optB88-vdW and 0.29 (25%) in RPBE. In rev-vdW-DF2, all of them were too strong. RPBE's error is mostly that of NH₃ and two alkanes, which it binds too weakly or not at all. In rev-vdW-DF2, 7 differences between them of over 0.2 eV (0.61 on average) were 25% off, and 100% had the right sign. So rev-vdW-DF2 missed our pass mark (0.2 eV and 25%, with differences under 50% off and 85% right in sign). Trends between faces are barely tested. No measured case had a halogen, a precursor or a large ligand, or was on Mo or a compound.", "In all 26 whole reactions that were checked against tabulated enthalpies (of metal halides, carbonyls and RuO₄), all four methods put the way from the gaseous precursor to the film too far uphill, by a mean 1.6 to 1.9 eV a molecule (47% to 57% of the mean size). Their spread doesn't show this error, and how it's shared among the steps is unknown.", "A random 75 early fragments were searched again, about three times as hard and from another seed. In rev-vdW-DF2 that found a state over 0.1 eV lower (3% of a mean formation energy) in 6 of them, by at most 0.8 eV. The larger ones among them had had about 50 to 65 starts on PET-MAD, where later ones have 112."], "first_starts_that_became_something_else_on_PET-MAD": {"Al(CH3)2Cl* + Cl*": 30, "Al(CH3)2* + 2 Cl*": 19, "Al(CH3)Cl2* + CH3*": 11, "Al(CH3)Cl* + CH3* + Cl*": 9, "others": 4}, "formation_energy_eV": {"reaction": "Al(solid) + 2 CH4(g) + 2 HCl(g) → Al(CH3)2Cl2* + 2 H2(g)", "rev-vdW-DF2": -3.08, "r²SCAN+rVV10": -3.4, "optB88-vdW": -3.24, "RPBE": -1.31, "range": "2.09 eV, 76% of their mean size (0.32 eV without RPBE)", "signs": "agree"}, "in_rev-vdW-DF2": {"bonded": "Al to 2 Al and 2 Co; Cl to 1 Al and 2 Co (×2)", "bonds_to_the_slab_Å": {"Al1–Co(s)": [2.59, 2.59], "Al1–Al(s)": [2.94, 2.94], "Cl10–Co(s)": [2.34, 2.37], "Cl10–Al(s)": [2.47], "Cl11–Co(s)": [2.34, 2.37], "Cl11–Al(s)": [2.47]}, "own_bonds_Å": {"Al1–C2": 1.98, "Al1–C6": 1.98}, "bader_charge_e": -0.83, "bader_charges_e": {"Al1": 1.96, "C2": -0.71, "C6": -0.71, "Cl10": -0.67, "Cl11": -0.67}, "work_function_eV": {"clean": 5.0, "with_it": 4.86}, "d_band_centre_of_the_bonded_atoms_when_clean_eV": -0.72, "largest_move_of_a_slab_atom_Å": 0.15, "wavenumbers_cm-1": "63 89 91 101 103 106 115 140 145 146 152 155 209 218 229 548 581 597 635 656 704 1171 1177 1385 1386 1394 1395 2908 2911 2984 2985 2989 2990", "poses_and_their_eV_above_it_on_the_structures_mesh": [["Al to 2 Al and 2 Co; Cl to 1 Al and 2 Co (×2)", 0.0], ["Al to 2 Al and 2 Co; Cl to 1 Al and 2 Co (×2)", 0.03], ["Cl to 1 Co (×2)", 0.56], ["Cl to 1 Co (×2)", 0.69]], "structure_Å": "Al1 0.00 0.00 2.08; C2 1.32 -1.02 3.16; H3 2.31 -1.18 2.71; H4 1.47 -0.48 4.11; H5 0.91 -2.02 3.40; C6 -1.32 1.02 3.17; H7 -2.30 1.21 2.71; H8 -0.89 2.00 3.44; H9 -1.49 0.46 4.10; Cl10 2.03 2.10 1.76; Cl11 -2.03 -2.09 1.76; Al(s) 1.65 -1.17 -0.04; Al(s) -1.66 1.17 -0.04; Co(s) -0.81 -1.21 -0.06; Co(s) 0.81 1.21 -0.06; Al(s) 3.38 1.08 -0.05; Co(s) 2.35 3.43 -0.14; Al(s) -3.38 -1.08 -0.05; Co(s) -2.36 -3.43 -0.14"}, "doubts": ["Some of these results are doubtful; see the notes after them."], "notes_on_the_results": {"doubts": ["It is 0.56 eV higher in rev-vdW-DF2 in the lowest pose found with no bond past the usual limit.", "It has a pose 0.15 eV lower in rev-vdW-DF2 that counts as broken, though its Al–C distance is only 2.85 Å, so its energy depends on where a bond is taken to end.", "In DFT 2 of its 8 starts didn't stay whole, and the lowest of those became AlCl2* + 2 CH3*, so this minimum may be a high and short-lived one, whose energy is no guide to how strongly the face binds it."]}, "run_times": ["a search for a fragment's poses with the learned potential PET-MAD (75 atoms): 583 s on 16 vCPUs (AMD EPYC).", "relaxations with a learned potential, and not DFT (75 atoms): 10 s on one shared H100.", "rev-vdW-DF2 relaxation of a slab, 9 runs (64 to 75 atoms): 17 to 510 s each on 16 vCPUs (AMD EPYC, Intel Xeon).", "rev-vdW-DF2 single point on a slab, with a search for lower electronic states, 3 runs (64 to 75 atoms): 11 to 533 s each on 16 vCPUs (AMD EPYC, Intel Xeon).", "r²SCAN+rVV10 single point on a slab, with a search for lower electronic states, 2 runs (64 to 75 atoms): 66 to 330 s each on 16 vCPUs (AMD EPYC, Intel Xeon).", "optB88-vdW single point on a slab, with a search for lower electronic states, 2 runs (64 to 75 atoms): 23 to 53 s each on 16 vCPUs (AMD EPYC).", "RPBE single point on a slab, with a search for lower electronic states, 2 runs (64 to 75 atoms): 18 to 59 s each on 16 vCPUs (AMD EPYC, Intel Xeon).", "rev-vdW-DF2 force constants of an adsorbate by finite differences in the DFT code, 2 runs (75 atoms): 395 to 867 s each on 16 vCPUs (AMD EPYC, Intel Xeon)."]}